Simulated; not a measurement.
{"formula": "Cd2TeSe", "space_group": "R3m", "property": "phonon spectrum", "method": {"name": "harmonic phonons by finite displacements in r²SCAN+rVV10", "program": "The DFT code for the forces and phonopy 4.13 for the dynamical matrices, with our own scripts for the force constants, their interpolation and the sums", "known_error": "In our tests of r²SCAN on insulators without moments, the highest optical frequency at Γ, without any longitudinal shift, was typically 1.3% from the measured one (91 crystals) and the entropy at 298 K 1.2% (62), with nine in ten within about 6 and 4%, but one soft polar mode was 30% too low. Those tests had phonopy's usual interpolation, and not this one, which hasn't been tested against measurement. It's least sure for the softest sound waves, which it can make too stiff or too soft, and so for the displacements, above all in layers, chains or molecules."}, "notes": ["The force constants are from frozen waves at 4 distinct wavevectors, on a superlattice that is at least 8 Å across.", "The LO–TO splitting is from Born charges and ε∞ found by perturbation theory with r²SCAN.", "The optical frequencies at Γ are without the shift of the longitudinal modes.", "On a superlattice under 10 Å across the displacements may be off by 5% or more, since it has few of the long waves on which they rest.", "The sums over the modes are given whether or not the crystal survives to each temperature, and leave out anharmonicity and thermal expansion.", "An instability between the calculated wavevectors could be missed, as could a weak one to a uniform strain.", "The Debye temperature is that of a Debye spectrum with the same mean frequency, and can lie far from the usual one, which rests on the sound waves.", "Wavevectors q are in the reciprocal axes of the conventional cell.", "The values leave out spin–orbit coupling.", "The remaining notes are on the crystal's structure and ground state.", "Without spin–orbit coupling, a narrow gap in r²SCAN+rVV10 of a compound of Sb, Te, Hg or Tl can be too wide as well as too narrow.", "With spin–orbit coupling a gap in r²SCAN+rVV10 is usually too narrow, so it needn't be nearer the real one than the gap without."], "structure": {"cell": {"a": 4.462, "c": 21.862}, "sites": [["Cd", "3a", 0, 0, 0], ["Cd", "3a", 0, 0, 0.4894], ["Te", "3a", 0, 0, 0.6184], ["Se", "3a", 0, 0, 0.1207]], "relaxed_in": "r²SCAN+rVV10", "starting_structure": "a calculated one from the Alexandria database"}, "values": {"has_imaginary_modes": false, "highest_frequency_cm-1": 196, "optical_frequencies_at_gamma_cm-1": [28, 28, 115, 145, 150, 150, 158, 158, 178], "highest_longitudinal_frequency_at_gamma_cm-1": 196, "frequencies_at_zone_boundary_cm-1": {"q = (0, 0, 3/2)": [22, 22, 27, 27, 73, 82, 150, 150, 157, 157, 163, 195], "q = (0, 1/2, 1)": [25, 29, 36, 39, 115, 132, 146, 154, 155, 164, 167, 178], "q = (1/2, 0, 1/2)": [29, 42, 48, 51, 111, 112, 148, 155, 156, 163, 170, 184]}, "dispersion_cm-1": {"(ζ, 0, 0)": {"ζ = 0": [0, 0, 0, 28, 28, 115, 145, 150, 155, 158, 178, 184], "ζ = 3/8*": [27, 38, 40, 55, 96, 123, 143, 155, 155, 163, 172, 182], "ζ = 3/4*": [27, 28, 36, 57, 82, 100, 148, 153, 158, 160, 172, 185], "ζ = 9/8*": [19, 32, 32, 39, 59, 97, 150, 151, 156, 158, 168, 191], "ζ = 3/2": [25, 29, 36, 39, 115, 132, 146, 154, 155, 164, 167, 178]}, "(ζ, ζ, 0)": {"ζ = 0": [0, 0, 0, 28, 28, 115, 145, 150, 155, 158, 178, 184], "ζ = 1/6*": [24, 40, 47, 55, 76, 117, 142, 154, 155, 162, 175, 180], "ζ = 1/4*": [30, 45, 54, 65, 97, 121, 140, 152, 161, 163, 170, 181], "ζ = 1/3*": [32, 36, 59, 74, 109, 115, 142, 148, 158, 164, 172, 181], "ζ = 1/2": [25, 29, 36, 39, 115, 132, 146, 154, 155, 164, 167, 178]}, "(0, 0, ζ)": {"ζ = 0": [0, 0, 0, 28, 28, 116, 150, 150, 157, 158, 158, 196], "ζ = 3/8*": [8, 8, 21, 29, 29, 113, 150, 150, 158, 158, 158, 196], "ζ = 3/4*": [14, 14, 28, 28, 41, 105, 150, 150, 157, 157, 160, 196], "ζ = 9/8*": [20, 20, 28, 28, 60, 93, 150, 150, 157, 157, 162, 195], "ζ = 3/2": [22, 22, 27, 27, 73, 82, 150, 150, 157, 157, 163, 195]}}, "density_of_states": {"bin_width_cm-1": 10, "percent_of_modes": [0, 1, 7, 11, 7, 6, 2, 1, 1, 2, 4, 5, 2, 0, 9, 17, 11, 6, 6, 0]}, "mean_frequency_cm-1": 111, "mean_frequency_by_element_cm-1": {"Cd": 97, "Te": 110, "Se": 140}, "debye_temperature_of_the_mean_frequency_K": 213, "widest_gap_cm-1": 8, "branch_groups": [{"branches": 6, "range_cm-1": [0, 132], "kinetic_energy_percent": {"Cd": 66, "Te": 21, "Se": 13}}, {"branches": 6, "range_cm-1": [140, 196], "kinetic_energy_percent": {"Se": 37, "Cd": 34, "Te": 29}}], "zero_point_energy_meV_per_atom": 20.7, "vibrational_free_energy_meV_per_atom": {"50 K": 19, "100 K": 10, "200 K": -20, "298 K": -62, "600 K": -234, "1000 K": -523}, "vibrational_entropy_J_per_K_mol_atoms": {"50 K": 9.9, "100 K": 21.0, "200 K": 36.1, "298 K": 45.7, "600 K": 62.8, "1000 K": 75.5}, "isochoric_heat_capacity_J_per_K_mol_atoms": {"50 K": 12.2, "100 K": 19.6, "200 K": 23.4, "298 K": 24.2, "600 K": 24.8, "1000 K": 24.9}, "isochoric_specific_heat_at_298_K_J_per_g_K": 0.224, "mean_on_site_force_constant_N_per_m": {"Cd": 82, "Te": 114, "Se": 103}, "rms_displacement_along_one_axis_at_298_K_Å": {"Cd": 0.161, "Te": 0.147, "Se": 0.136}, "rms_displacement_along_one_axis_at_0_K_Å": {"Cd": 0.049, "Te": 0.044, "Se": 0.047}, "rms_displacement_by_axis_at_298_K_Å": {"Cd": {"c": 0.165, "perpendicular to c": 0.159}, "Te": {"c": 0.143, "perpendicular to c": 0.148}, "Se": {"c": 0.147, "perpendicular to c": 0.131}}}, "measured": ["Measured on CdSe0.5Te0.5 (alloy, wurtzite, P63mc): zone-centre LO phonon 194 cm⁻¹ (single crystal, 300 K, CdSe-like mode, average of A1 and E1, far-infrared reflectivity).", "Measured on CdSe0.5Te0.5 (alloy, wurtzite, P63mc): zone-centre LO phonon 157 cm⁻¹ (single crystal, 300 K, CdTe-like mode, average of A1 and E1, far-infrared reflectivity)."], "ground_state": {"method": "r²SCAN+rVV10", "program": "dft", "energy_above_hull_meV_per_atom": 19, "magnetic_order": "none"}, "notes_on_the_results": {"notes": ["For the interpolation, each force constant, apart from the dipoles' part, which is summed by Ewald's method, is shared among its pair's periodic images, with weights that fall as the seventh power of their distance, and the shares are then adjusted to meet Born and Huang's conditions of rotational invariance and zero stress. That leaves the modes at the superlattice's own wavevectors as they were calculated.", "The zone's boundary is listed only where a wave doubles the cell. The softest mode there has 53% of its kinetic energy on Cd and 40% on Te, and moves the atoms mostly perpendicular to c.", "The dispersion's lines are in the reciprocal axes of the conventional cell, and run from Γ up to the wave that doubles the primitive cell. A point with * is interpolated, which is least sure for the lowest branches, and can make a real mode imaginary, or an imaginary one real. At ζ = 0 the longitudinal modes have their shift for that direction. On a superlattice under 10 Å across, a low mode with * can be off by half or more, as one was in our test of HfVGe."]}, "run_times": {"this_property": ["r²SCAN+rVV10 single point (4 atoms, 512 k-points): 18 s on 4 vCPUs (AMD EPYC).", "r²SCAN+rVV10 single point, 28 runs: from 14 s (4 atoms, 512 k-points) to 67 s (8 atoms, 256 k-points) on 16 vCPUs, summing to 15 min.", "r²SCAN DFPT permittivity and Born charges with their ground state (4 atoms, 338 k-points, further k-points of its own for the field's response): 39 s on 16 vCPUs (AMD EPYC).", "phonopy, phonon spectrum and thermal properties from given force constants (4 atoms): 2 s on 4 vCPUs (AMD EPYC).", "phonopy, phonon spectrum and thermal properties from given force constants (4 atoms): 1 s on 1 vCPU (Intel Xeon).", "phonopy, phonon density of states from given force constants (4 atoms): 1 s on 1 vCPU (Intel Xeon).", "phonopy, phonon dispersion from given force constants (4 atoms): 1 s on 1 vCPU (Intel Xeon).", "Together these used 4.2 vCPU-hours."]}}